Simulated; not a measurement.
{"formula": "LuTiO3Cl", "space_group": "C2/m", "property": "effective masses", "method": {"name": "r²SCAN without spin–orbit coupling or phonons, as the bare bands' conductivity masses, averaged over each edge's carriers at 300 K", "program": "The DFT code and BoltzTraP2 26.3.1"}, "notes": ["A carrier's mass is the harmonic mean over directions.", "The distance to the next band is the least at one k-point, among the states within 0.1 eV of the edge.", "r²SCAN puts lutetium's filled 4f level too high, so it may form the valence top here or mix into it, where a real crystal's doesn't.", "Values are capped at 50 mₑ. A heavier mass is only rough, and the interpolation's noise can make it far too light.", "Coordinates of k are in the reciprocal axes of the conventional cell.", "The remaining notes are on the crystal's structure and ground state.", "In a wide-gap oxide of Ti, V, Nb, Ta, Mo or W, the gap in r²SCAN is typically 0 to 15% below the measured edge of absorption, by our tests."], "caution": "Some of these results are doubtful; see the notes after them.", "structure": {"cell": {"a": 9.798, "b": 3.832, "c": 9.617, "beta": 106.55}, "sites": [["Lu", "4i", 0.2262, 0, 0.2034], ["Ti", "4i", 0.3824, 0, 0.5731], ["O", "4i", 0.1692, 0, 0.4333], ["O", "4i", 0.3484, 0, 0.7542], ["O", "4i", 0.422, 0, 0.3734], ["Cl", "4i", 0.1141, 0, 0.9066]], "relaxed_in": "r²SCAN", "starting_structure": "a calculated one from the Materials Project"}, "values": {"electron_mass_mₑ": 5.9, "electron_masses_by_direction_mₑ": {"along b": 2.1, "at 17° from a": 50, "at 17° from the normal to the ab plane": "over 50"}, "electron_density_of_states_mass_mₑ": 8.6, "effective_density_of_conduction_states_at_300_K_per_cm3": 6.3e+20, "conduction_bottom_at": "zone-boundary point k = (1, 0, 0)", "distance_to_the_next_conduction_band_eV": 0.29, "hole_mass_mₑ": 2.3, "hole_masses_by_direction_mₑ": {"at 4° from [10−1]": 1.4, "along b": 3.5, "at 2° from [101]": 3.7}, "hole_density_of_states_mass_mₑ": 4.6, "effective_density_of_valence_states_at_300_K_per_cm3": 2.5e+20, "valence_top_at": "near k = (0.49, 0, −0.57)", "distance_to_the_next_valence_band_eV": 0.03}, "ground_state": {"method": "r²SCAN", "program": "dft", "energy_above_hull_meV_per_atom": 0, "magnetic_order": "none"}, "notes_on_the_results": {"notes": ["Electrons, whose edge lies at the zone-boundary point k = (1, 0, 0): 2.08 mₑ along b, 49.7 at 17° from a and 170 at 17° from the normal to the ab plane, with a harmonic mean of 5.92. Their density-of-states mass, with all bands and valleys, is 8.61 mₑ. At the edge's own wavevector, the next band lies 0.37 eV higher. Among the states within 0.1 eV of the edge, that vertical distance falls to about 0.29 eV."], "on_the_method": {"known_error": "We have no test on bands as narrow as its electrons', whose masses depend strongly on the functional, and whose real carriers often hop as small polarons, while in our tests the holes' masses of nine semiconductors were 13% off HSE06's."}}, "run_times": {"this_property": ["r²SCAN single point with band energies, 5 runs (12 atoms, 48 k-points): from 5 s (bands at 261 k-points) to 12 s (bands at 320 k-points) on 16 vCPUs, summing to 48 s.", "r²SCAN single point with band energies (12 atoms, 48 k-points, bands at 1 k-point): 8 s on 4 vCPUs (Intel Xeon).", "BoltzTraP2, band interpolation and Boltzmann transport (12 atoms, 6 bands, 634 irreducible k-points): 14 s on 4 vCPUs (AMD EPYC).", "Together these used 14 vCPU-minutes."]}}